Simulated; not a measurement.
{"formula": "CoNi5Pd2", "space_group": "Immm", "property": "electric field gradients and quadrupole couplings", "method": {"name": "r²SCAN", "program": "our DFT code", "known_error": "In our tests on 74 crystals, none a known magnet or with a U, 83 quadrupole couplings lay typically 10% from the measured ones, but small ones can be far off, and in four salts with nearly degenerate d orbitals Fe's Mössbauer splittings were mostly 1.6 to 3 times too large."}, "notes": ["The gradients are for atoms at rest. Vzz is the tensor's principal value of largest size. A coupling is the size of eQVzz/h, for the isotope's tabulated quadrupole moment Q (Stone, IAEA, INDC(NDS)-0833, 2021). A site's number counts its element's sites in the structure's order.", "The gradient at Pd is what is left of large parts that cancel. In our repeats of gradients over 0.3 × 10²¹ V/m² that passed our other checks, our DFT code's and VASP's sizes differed by over a quarter at 3 of 36 sites of Pd and 12 of 55 of Pt.", "The gradients are those of the magnetic state, whose order, uneven filling of the orbitals or slight distortion can give a site a gradient or an asymmetry that the structure's symmetry forbids. Where it makes a site's atoms differ, the largest is given. An NQR line leaves out the hyperfine field of that order, which would split it.", "The remaining notes are on the crystal's structure and ground state.", "r²SCAN puts the magnetic metals Cr, Fe and Co too low in energy beside many of their compounds, so one that has been made can seem unstable, most of all where that element is among its competing phases.", "r²SCAN can give a metal moments that are too large, or that the real one lacks, and can choose the wrong order."], "caution": "Some of these results are doubtful; see the notes after them.", "structure": {"cell": {"a": 2.569, "b": 4.945, "c": 14.993}, "sites": [["Co", "2a", 0, 0, 0], ["Ni", "2d", 0.5, 0, 0.5], ["Ni", "8l", 0, 0.2505, 0.3894], ["Pd", "4j", 0.5, 0, 0.261]], "relaxed_in": "r²SCAN", "starting_structure": "a calculated one from the Alexandria database"}, "values": {"sites": {"Co": {"Vzz_1e21_V_per_m2": -1.85, "asymmetry": 0.86, "Vzz_axis": "along a (towards a neighbouring Co)", "isotope": "59Co", "quadrupole_coupling_size_MHz": 18.8, "highest_NQR_line_MHz": 3.71}, "Ni1": {"Vzz_1e21_V_per_m2": -1.3, "asymmetry": 0.04, "isotope": "61Ni", "quadrupole_coupling_size_MHz": 5.1, "highest_NQR_line_MHz": 2.55}, "Ni2": {"Vzz_1e21_V_per_m2": 0.31, "asymmetry": 0.39, "isotope": "61Ni", "quadrupole_coupling_size_MHz": 1.22, "highest_NQR_line_MHz": 0.627}, "Pd": {"Vzz_1e21_V_per_m2": 4.57, "asymmetry": 0.15, "isotope": "105Pd", "quadrupole_coupling_size_MHz": 72.9, "highest_NQR_line_MHz": 21.8}}}, "ground_state": {"method": "r²SCAN", "program": "our DFT code", "energy_above_hull_meV_per_atom": 88, "magnetic_order": "ferromagnetic"}, "notes_on_the_results": {"notes": ["By Löwdin's projections, Co's d orbitals hold 7.69 electrons, and dxy + dx²−y² − (dxz + dyz)/2 − dz² is −0.08, with z along the axis of Vzz. These counts move charge from anions to cations, so they compare only between sites with like neighbours, and to about 0.03 electron. A positive imbalance makes Vzz more positive, but uneven p orbitals, which aren't counted, often outweigh it.", "The gradient at Ni1 and Ni2 is less sure than the known error says. In our repeats of gradients over 0.3 × 10²¹ V/m² that passed our other checks, our DFT code's and VASP's sizes differed by over a quarter at 17 of 48 sites of Ni and 12 of 44 of Ir, against 4% of all others.", "At Ni1, Ni2 and Pd, a coarser mesh of k-points may change the gradient by up to a quarter, or by 0.04 × 10²¹ V/m² where it is small.", "Where the asymmetry is near 1, Vzz's sign and axis say little."]}, "run_times": {"this_property": ["Our DFT code, r²SCAN single point with electric field gradients, 2 runs (8 atoms, spin-polarised): 2.2 min (2,560 k-points) and 4.5 min (5,000 k-points) on 16 vCPUs (Intel Xeon).", "Our DFT code, r²SCAN single point (8 atoms, 960 k-points, spin-polarised): 84 s on 16 vCPUs (Intel Xeon).", "Together these used 2.2 vCPU-hours."]}}